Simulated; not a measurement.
{"material": "amorphous SiO₂/largely crystalline HfO₂ with an oxide layer of 75% Zr and 25% Na", "family": "dipole layers between amorphous silica and largely crystalline hafnia", "design": {"dopant": "Zr", "codopant": "Na", "share": 25}, "added_cations_1e14_per_cm2": {"Na": 1.81, "Zr": 5.44}, "method": "Learned potentials made this structure. NEP89 quenched the two films, and PET-MAD relaxed them, and then, with every mass set to 25 u, melted the middle of the stack at 5000 K, held it at 3200 K for 4.5 ps, cooled it to 1400 K in 9 ps and then to 100 K, and relaxed it. r²SCAN at 500 eV (PAW, Γ point, dipole correction) then relaxed it for up to 12 steps, towards 0.12 eV/Å. Atoms tagged 0 stayed where the potentials put them, and those tagged 2 moved as one body. The undoped stacks' and crystalline oxides' values were calculated beforehand in the DFT code, with the same PAW files. A threshold shift is the vacuum step of a blank, which is the same stack with a layer of HfO₂, less this stack's.", "check_against_measurements": "This method missed its check: for six elements, differences between mean shifts were 0.32 V off, where 0.25 was allowed and predicting no change gives 0.44. That supports a large change's direction, and not its size. The other quantities are unchecked. No measured shift was compared for Na. No measured shift was compared for Zr.", "limits": "There is no silicon channel, gate metal or fixed charge, and the layer was put at the interface by hand. The potentials have no explicit long-range electrostatics. PET-MAD's energies favour large dipoles more than r²SCAN's do, so it probably exaggerates differences between layers. The slab's free faces can set its gap. The melt's height is fixed by an assumed volume for each oxide, which the added thickness mostly repeats.", "note": "This is one small glass. Its step scatters from glass to glass by 0.6 to 1.2 V, depending on the layer, so only the mean of many is a prediction. A state's shares are as the DFT code divides it among the atoms, and another division would give other shares.", "zero_of_the_shifts": "The blank only adds HfO₂ to HfO₂, which should shift nothing, yet its vacuum step lies 0.26 ± 0.05 V from that of the stack with no layer, for an unknown cause. So the zero of these shifts is unsure by about that much, and those from the blank were mostly more negative than the measured ones.", "threshold_shift_of_all_cells_V": {"mean": -0.462, "standard_error": 0.076, "cells": 128, "mean_from_the_stack_with_no_layer": -0.198}, "r2SCAN": {"vacuum_step_hafnia_less_silica_eV": -1.374, "slab_gap_eV": 4.19, "highest_filled_state_shares": {"Si": 0.0, "O": 0.95, "Hf": 0.04, "Zr": 0.0, "Na": 0.0}, "lowest_empty_state_shares": {"Si": 0.02, "O": 0.34, "Hf": 0.14, "Zr": 0.5, "Na": 0.0}, "threshold_shift_V": 0.107, "largest_force_left_eV_per_angstrom": 0.722, "dopants": {"Na": {"effective_coordination_number": 4.36, "oxygen_bond_angstrom": 2.357, "share_of_its_oxygens_on_Si": 0.8, "share_of_its_oxygens_on_Hf": 0.2}, "Zr": {"effective_coordination_number": 5.31, "oxygen_bond_angstrom": 2.087, "share_of_its_oxygens_on_Si": 0.52, "share_of_its_oxygens_on_Hf": 0.44}}, "Si_O_Si_bridges": 39, "oxygens_on_one_Si": 18, "O_O_bonds": 0}, "structure_from_the_learned_potentials": {"cell_angstrom": [10.5, 10.5, 29.0], "elements": "Si O Si O O O O O O Si O O Si O O O Si O O O Si O O O Si O O O O O Si O Si Si Si Si Si Si O O O O O Si Si O O O Si O O Si O Si Si O O Si O Si O O O O Si O O O O O Si O O O O Hf O O O O Hf O O Hf O Hf Hf O O O O O Hf O Hf O Hf O Hf Hf Hf O Hf O Hf O Hf O Hf O O Hf O O Hf O Hf O O O O O O Hf Hf Hf Hf O O O O Hf O O O O O O O O O Hf O O Zr O Zr O O Zr O Na Zr Na O O O O Zr O O Zr O O O", "tags": "110101100111101110000000111110101111000111001001001010011001101110010001122221121222121211112112111212122211222112112211121112211222222211112212111111111111111111111", "positions_angstrom": [[7.736, 3.664, 13.534], [8.67, 2.429, 12.953], [9.562, 9.841, 6.566], [8.98, 8.744, 10.149], [8.583, 8.67, 5.958], [1.032, 3.972, 12.35], [2.044, 1.61, 12.076], [3.155, 3.699, 8.121], [9.185, 4.072, 5.862], [4.712, 4.408, 10.791], [3.226, 0.221, 10.118], [2.373, 9.572, 12.335], [7.024, 6.129, 11.922], [2.905, 9.26, 7.854], [3.108, 8.128, 10.221], [5.671, 3.482, 9.877], [2.479, 9.412, 9.446], [1.441, 1.63, 7.557], [7.373, 2.01, 6.041], [2.531, 6.176, 7.571], [7.741, 3.559, 6.492], [5.068, 5.57, 7.851], [2.299, 7.861, 5.631], [6.284, 1.317, 8.312], [3.061, 0.412, 11.737], [1.472, 3.013, 9.901], [9.729, 0.503, 11.342], [7.312, 6.776, 16.281], [7.401, 0.23, 12.516], [8.574, 0.166, 7.583], [5.78, 1.205, 16.391], [7.752, 3.458, 8.148], [2.981, 8.116, 11.845], [6.863, 2.573, 9.223], [5.725, 6.42, 16.468], [8.375, 1.282, 11.784], [7.122, 0.737, 7.056], [2.515, 6.272, 5.954], [0.587, 4.054, 7.577], [5.676, 6.2, 18.106], [5.538, 5.388, 11.78], [3.708, 5.409, 9.988], [2.121, 0.061, 5.653], [1.067, 1.28, 5.988], [7.557, 8.082, 9.812], [4.037, 5.784, 5.477], [10.129, 0.573, 5.654], [0.916, 9.49, 9.946], [3.575, 5.255, 8.406], [0.416, 9.106, 7.078], [6.181, 3.159, 13.569], [7.108, 8.424, 6.657], [7.913, 4.934, 12.542], [5.492, 5.781, 6.291], [1.964, 9.177, 6.528], [6.379, 8.948, 10.536], [4.413, 8.069, 12.568], [1.657, 3.068, 8.293], [7.347, 8.009, 8.217], [2.0, 3.102, 11.432], [7.502, 6.563, 10.43], [6.373, 9.893, 6.498], [2.01, 6.997, 12.404], [3.633, 3.499, 11.618], [10.157, 9.443, 11.025], [0.985, 2.749, 5.279], [1.237, 5.369, 5.406], [7.735, 2.024, 10.473], [6.233, 7.219, 6.025], [6.572, 4.59, 5.965], [0.334, 4.105, 5.976], [4.68, 2.417, 16.17], [7.788, 4.196, 19.874], [2.375, 8.114, 21.901], [0.612, 3.181, 23.716], [4.124, 7.0, 22.187], [5.87, 5.594, 21.702], [2.238, 1.63, 18.077], [4.014, 6.746, 20.047], [7.628, 0.374, 23.652], [5.877, 10.422, 19.645], [4.12, 3.185, 23.714], [0.619, 0.372, 23.658], [4.118, 1.75, 22.189], [9.49, 6.705, 17.9], [0.624, 6.998, 22.194], [9.474, 5.391, 19.552], [7.616, 3.183, 23.712], [5.943, 3.477, 18.31], [2.331, 6.692, 17.988], [7.736, 9.472, 19.843], [4.096, 9.48, 19.913], [9.367, 4.333, 23.289], [0.656, 4.861, 16.368], [5.901, 5.029, 19.697], [2.363, 0.337, 21.704], [9.509, 0.175, 19.546], [0.648, 4.194, 19.34], [7.829, 2.719, 18.332], [2.366, 4.332, 23.289], [2.298, 0.187, 19.567], [5.868, 2.865, 21.894], [0.653, 8.19, 17.878], [4.117, 5.624, 23.655], [0.614, 1.747, 22.187], [4.13, 8.433, 23.716], [7.79, 8.04, 18.402], [4.4, 7.448, 16.42], [5.869, 4.334, 23.283], [7.624, 8.433, 23.714], [5.875, 8.117, 21.892], [4.047, 8.047, 18.464], [0.642, 1.377, 20.16], [9.367, 5.593, 21.708], [2.325, 5.359, 19.608], [0.661, 8.085, 15.837], [9.377, 9.586, 23.285], [9.378, 8.115, 21.9], [4.12, 1.498, 20.04], [0.623, 9.438, 19.587], [5.946, 8.829, 18.21], [0.629, 8.43, 23.721], [2.751, 4.12, 17.646], [4.063, 2.645, 18.321], [9.168, 5.531, 16.065], [7.62, 1.749, 22.183], [5.877, 9.582, 23.284], [7.702, 6.738, 19.951], [9.326, 9.27, 17.867], [5.872, 0.34, 21.702], [7.615, 5.626, 23.661], [7.624, 7.0, 22.188], [4.121, 0.374, 23.657], [2.365, 2.861, 21.904], [9.373, 0.34, 21.697], [2.36, 5.589, 21.706], [5.546, 0.446, 14.988], [7.311, 1.629, 16.652], [4.028, 4.164, 19.822], [0.627, 6.689, 20.026], [0.618, 5.622, 23.666], [2.376, 9.583, 23.289], [7.553, 1.453, 19.906], [9.366, 2.868, 21.895], [0.668, 7.459, 13.875], [4.476, 0.643, 12.516], [1.104, 4.0, 14.369], [0.505, 2.466, 15.567], [8.272, 4.041, 15.02], [4.575, 2.154, 14.062], [2.467, 9.245, 17.971], [4.131, 5.913, 13.442], [3.007, 5.656, 16.305], [9.058, 1.33, 15.25], [6.978, 7.454, 12.856], [9.085, 4.184, 17.673], [10.008, 5.925, 14.254], [4.99, 5.242, 15.647], [6.078, 9.23, 12.434], [2.165, 5.905, 14.593], [2.978, 3.349, 14.38], [0.688, 2.967, 17.521], [5.242, 0.792, 17.889], [10.303, 8.645, 12.442], [9.632, 1.648, 18.091]]}, "structure_after_r2SCAN": {"cell_angstrom": [10.5, 10.5, 29.0], "elements": "Si O Si O O O O O O Si O O Si O O O Si O O O Si O O O Si O O O O O Si O Si Si Si Si Si Si O O O O O Si Si O O O Si O O Si O Si Si O O Si O Si O O O O Si O O O O O Si O O O O Hf O O O O Hf O O Hf O Hf Hf O O O O O Hf O Hf O Hf O Hf Hf Hf O Hf O Hf O Hf O Hf O O Hf O O Hf O Hf O O O O O O Hf Hf Hf Hf O O O O Hf O O O O O O O O O Hf O O Zr O Zr O O Zr O Na Zr Na O O O O Zr O O Zr O O O", "tags": "110101100111101110000000111110101111000111001001001010011001101110010001122221121222121211112112111212122211222112112211121112211222222211112212111111111111111111111", "positions_angstrom": [[7.947, 3.35, 13.178], [9.102, 2.304, 12.601], [9.562, 9.841, 6.566], [9.066, 8.44, 10.057], [8.583, 8.67, 5.958], [1.238, 4.181, 12.162], [1.828, 1.706, 12.119], [3.155, 3.699, 8.121], [9.185, 4.072, 5.862], [4.771, 4.348, 10.791], [3.0, 0.316, 10.147], [2.302, 9.58, 12.328], [7.049, 5.948, 11.877], [2.905, 9.26, 7.854], [3.372, 8.245, 10.27], [5.813, 3.457, 9.94], [2.542, 9.379, 9.451], [1.441, 1.63, 7.557], [7.373, 2.01, 6.041], [2.531, 6.176, 7.571], [7.741, 3.559, 6.492], [5.068, 5.57, 7.851], [2.299, 7.861, 5.631], [6.284, 1.317, 8.312], [2.882, 0.484, 11.781], [1.433, 2.955, 9.863], [9.925, 0.166, 11.205], [7.435, 5.808, 16.047], [7.726, 0.108, 12.51], [8.574, 0.166, 7.583], [6.016, 0.199, 15.918], [7.752, 3.458, 8.148], [3.108, 8.208, 11.882], [6.937, 2.52, 9.223], [5.876, 5.305, 16.036], [8.627, 1.06, 11.586], [7.122, 0.737, 7.056], [2.515, 6.272, 5.954], [0.587, 4.054, 7.577], [5.591, 5.031, 17.622], [5.52, 5.293, 11.879], [3.762, 5.358, 9.994], [2.121, 0.061, 5.653], [1.067, 1.28, 5.988], [7.554, 7.978, 9.812], [4.037, 5.784, 5.477], [10.129, 0.573, 5.654], [1.003, 9.099, 9.878], [3.575, 5.255, 8.406], [0.416, 9.106, 7.078], [6.486, 2.72, 12.99], [7.108, 8.424, 6.657], [8.009, 4.728, 12.332], [5.492, 5.781, 6.291], [1.964, 9.177, 6.528], [6.55, 8.905, 10.667], [4.517, 8.282, 12.628], [1.657, 3.068, 8.293], [7.347, 8.009, 8.217], [2.065, 3.138, 11.316], [7.406, 6.439, 10.38], [6.373, 9.893, 6.498], [2.332, 6.945, 12.425], [3.699, 3.34, 11.504], [10.261, 9.057, 10.946], [0.985, 2.749, 5.279], [1.237, 5.369, 5.406], [7.895, 1.822, 10.336], [6.233, 7.219, 6.025], [6.572, 4.59, 5.965], [0.334, 4.105, 5.976], [4.882, 1.416, 15.758], [7.955, 3.125, 19.475], [2.53, 7.029, 21.463], [0.768, 2.095, 23.278], [4.279, 5.915, 21.75], [6.025, 4.508, 21.264], [2.408, 0.561, 17.622], [4.167, 5.68, 19.613], [7.784, -0.712, 23.215], [6.0, 9.356, 19.2], [4.275, 2.099, 23.276], [0.774, -0.714, 23.221], [4.273, 0.664, 21.752], [9.629, 5.722, 17.639], [0.779, 5.912, 21.756], [9.636, 4.3, 19.157], [7.771, 2.098, 23.274], [6.109, 2.417, 17.909], [2.498, 5.627, 17.538], [7.844, 8.419, 19.485], [4.231, 8.394, 19.44], [9.522, 3.248, 22.851], [0.852, 3.916, 15.985], [6.059, 3.968, 19.268], [2.518, -0.748, 21.266], [9.643, -0.84, 19.126], [0.798, 3.139, 18.913], [8.026, 1.715, 17.903], [2.521, 3.247, 22.851], [2.45, -0.878, 19.122], [6.023, 1.78, 21.456], [0.8, 7.12, 17.624], [4.272, 4.539, 23.218], [0.769, 0.662, 21.749], [4.286, 7.347, 23.278], [7.93, 7.032, 18.034], [4.599, 6.369, 15.885], [6.024, 3.249, 22.845], [7.779, 7.348, 23.276], [6.03, 7.032, 21.455], [4.188, 6.953, 18.003], [0.81, 0.316, 19.723], [9.522, 4.508, 21.27], [2.505, 4.279, 19.151], [0.447, 7.055, 15.559], [9.532, 8.5, 22.847], [9.533, 7.03, 21.463], [4.296, 0.399, 19.59], [0.775, 8.386, 19.234], [6.077, 7.742, 17.793], [0.784, 7.344, 23.284], [2.889, 3.052, 17.28], [4.228, 1.597, 17.924], [9.364, 4.748, 15.803], [7.775, 0.664, 21.745], [6.032, 8.497, 22.846], [7.741, 5.642, 19.505], [9.469, 8.266, 17.543], [6.027, -0.745, 21.264], [7.77, 4.54, 23.223], [7.779, 5.915, 21.75], [4.276, -0.712, 23.22], [2.52, 1.776, 21.466], [9.528, -0.746, 21.26], [2.516, 4.504, 21.268], [5.952, -0.581, 14.541], [7.509, 0.762, 16.169], [4.193, 3.075, 19.435], [0.814, 5.647, 19.58], [0.773, 4.537, 23.228], [2.531, 8.497, 22.852], [7.725, 0.392, 19.447], [9.522, 1.782, 21.458], [0.711, 6.684, 13.605], [4.282, 0.788, 12.545], [0.952, 3.258, 13.987], [0.502, 1.587, 15.098], [8.258, 3.45, 14.747], [4.789, 2.202, 13.885], [2.589, 8.171, 17.533], [4.294, 6.305, 13.605], [3.133, 4.561, 15.792], [9.106, 0.393, 14.557], [7.068, 7.19, 12.928], [9.252, 3.227, 17.259], [10.129, 4.979, 13.94], [5.226, 4.137, 15.096], [6.345, 9.064, 12.668], [2.218, 5.388, 14.354], [2.978, 2.937, 14.397], [0.865, 1.938, 17.056], [5.473, -0.246, 17.405], [10.389, 8.158, 12.309], [9.81, 0.656, 17.694]]}, "run_times": ["melt and quench of 2 cells with the learned potential PET-MAD, 64 runs (165 atoms): 2,110 to 6,546 s each on 4 vCPUs (AMD EPYC, Intel Xeon).", "r²SCAN relaxation, 128 runs (165 atoms): 109 to 1,124 s each on 16 vCPUs (AMD EPYC, Intel Xeon).", "HSE06 single point, 4 runs (165 atoms): 453 to 757 s each on 16 vCPUs (AMD EPYC)."]}